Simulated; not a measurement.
{"formula": "Ag8BiTe6", "space_group": "R-3", "property": "Bader charges", "method": {"name": "r²SCAN+rVV10, with Bader's analysis of the density", "program": "our DFT code", "known_error": "In our tests on over 100 crystals, our DFT code's and VASP's mean charges of an element differed by 0.01 e in the median, and by about 0.3 e at most, in perchlorates, where our DFT code's match a calculation with all the electrons."}, "notes": ["A Bader charge is not an oxidation state: in a salt it's usually smaller, and in an alloy it also counts how the atoms share the space.", "Our own script averages the atoms' charges, and gives any maximum of the density on a bond between two like atoms of a non-metal or metalloid to those atoms.", "Electrons between the atoms, as in an electride, count as an atom's unless the density has a maximum there.", "The values leave out spin–orbit coupling."], "structure": {"cell": {"a": 7.585, "c": 23.131}, "sites": [["Ag", "6c", 0, 0, 0.4325], ["Ag", "18f", 0.0318, 0.259, 0.1405], ["Bi", "3a", 0, 0, 0], ["Te", "18f", 0.0012, 0.7054, 0.7378]], "relaxed_in": "r²SCAN+rVV10", "starting_structure": "a calculated one from the Alexandria database"}, "values": {"mean_charges_e": {"Ag": 0.12, "Bi": 0.81, "Te": -0.3}, "mean_basin_volumes_Å3": {"Ag": 19.6, "Bi": 25.6, "Te": 33.6}}, "ground_state": {"method": "r²SCAN+rVV10", "program": "our DFT code", "energy_above_hull_meV_per_atom": 39, "magnetic_order": "none"}, "notes_on_the_results": {"notes": ["The remaining notes are on the crystal's structure and ground state.", "The ground state's Fermi level lies about 0.2 eV below a gap of about 0.9 eV, with 1 hole between them for every 15 atoms."]}, "run_times": {"this_property": ["Our DFT code, r²SCAN+rVV10 single point with Bader charges (15 atoms, 245 k-points): 36 s on 16 vCPUs (AMD EPYC)."]}}